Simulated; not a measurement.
{"material": "amorphous B₁O₁.₀₉N₀.₂₇ on 4H-SiC", "family": "amorphous insulators on GaN and silicon carbide", "design": {"channel": "4H-SiC", "host": "B", "guest": null, "share": 0.1, "nitrogen": 0.2}, "what": "one periodic stack of amorphous B₁O₁.₀₉N₀.₂₇ and 4H-SiC(0001), with two interfaces", "formula": "B55C120H24N17O69Si120", "method": "Quenched from the melt with the learned potential PET-MAD, and partly relaxed in r²SCAN with the channel's inner planes held. The barriers use this stack's line-up, HSE06 edges for the channel, and dielectric-dependent PBE0 edges for the vibrating glass. The channel is two mirrored halves, whose backs are capped with hydrogen and face each other across a gap.", "check_against_measurements": {"summary": "Barriers for holes were compared with 18 photoemission values from three groups, mostly of simple oxides on GaN. A change of insulator within one group's values was 0.63 eV off, against 1.03 eV for predicting no change, but among the metal oxides alone it was hardly better than predicting no change. Barriers for electrons failed the same check (1.6 eV off, no better than no change), and oxynitrides, the interface's own dipole and the other properties are unchecked.", "properties": {"barrier for holes": {"bar": "missed, with an error in a change of 0.63 eV, where 0.5 was allowed and predicting no change gives 1.03", "least_change_taken_as_resolved": "0.65 eV"}}, "failed": {"barrier for electrons": "an error in a change of 1.63 eV, against a bar of 0.50 and 1.60 for predicting no change"}}, "known_limit": "Against 12 measured cases on GaN and SiC, ten of this method's conduction edges were within about 0.8 eV, as often high as low. MgO's was about 3 eV too low, and that of an oxide of Al and Ti 1.5 eV too high. So a change in the barrier for electrons between insulators was no better than predicting none.", "caveats": ["By our own rule, a cell is partly crystallised if its cations' strongest Bragg peak is over half a perfect crystal's. Glassy ones have 0.15 to 0.4 of it, and some lie between.", "The hybrid's gaps of these glasses can miss those of real films by about 2 eV either way. Silica's is 9.9 eV against a measured 8.9 (Afanas'ev and Stesmans, 2000), and MgO's barriers on GaN are 2.3 eV for holes and 0.1 for electrons, against a measured 1.2 and 2.8 (Supardan and colleagues, 2019)."], "quench_ps": 13.8, "partly_crystallised": false, "strongest_bragg_peak_of_the_cations": 0.193, "barriers_ev": {"electrons": 2.607, "holes": 2.623}, "r2scan_gap_at_one_k_point_ev": 2.772, "largest_force_left_ev_angstrom": 0.062, "structure_from_learned_potential": {"lattice_angstrom": [[9.228, 5.328, 0.0], [-9.228, 5.328, 0.0], [0.0, 0.0, 45.795]], "sites_fractional": [["Si", 0.004, 0.513, 0.5986], ["Si", 0.1669, 0.8343, 0.5969], ["Si", 0.0047, 0.0057, 0.5966], ["Si", 0.1648, 0.3391, 0.598], ["Si", 0.3357, 0.6712, 0.5964], ["Si", 0.3371, 0.1682, 0.5981], ["Si", 0.4862, 0.4946, 0.5986], ["Si", 0.6713, 0.8343, 0.5966], ["Si", 0.4997, 0.9929, 0.5984], ["Si", 0.6581, 0.3288, 0.5998], ["Si", 0.8293, 0.6699, 0.5983], ["Si", 0.8431, 0.1754, 0.5993], ["C", 0.1696, 0.6712, 0.5831], ["C", 0.3354, 0.0004, 0.5849], ["C", 0.1711, 0.1715, 0.5847], ["C", 0.3297, 0.5026, 0.5834], ["C", 0.505, 0.8339, 0.5834], ["C", 0.4988, 0.3351, 0.5843], ["C", 0.6607, 0.6622, 0.5849], ["C", 0.8365, 0.0043, 0.5843], ["C", 0.6672, 0.1656, 0.5867], ["C", 0.8284, 0.4999, 0.5869], ["C", 0.9987, 0.8342, 0.5843], ["C", 0.0013, 0.3427, 0.5844], ["Si", 0.1671, 0.6668, 0.5427], ["Si", 0.3338, 0.0001, 0.5434], ["Si", 0.1678, 0.1677, 0.5434], ["Si", 0.3325, 0.5003, 0.5429], ["Si", 0.5011, 0.8336, 0.5427], ["Si", 0.4999, 0.3339, 0.5434], ["Si", 0.665, 0.6651, 0.5434], ["Si", 0.8338, 0.0012, 0.5432], ["Si", 0.6669, 0.1664, 0.5443], ["Si", 0.8318, 0.4995, 0.5442], ["Si", 0.9996, 0.8333, 0.5431], ["Si", 0.0004, 0.3355, 0.5435], ["C", 0.1667, 0.5, 0.5298], ["C", 0.3333, 0.8333, 0.5298], ["C", 0.1667, 1.0, 0.5298], ["C", 0.3333, 0.3333, 0.5298], ["C", 0.5, 0.6667, 0.5298], ["C", 0.5, 0.1667, 0.5298], ["C", 0.6667, 0.5, 0.5298], ["C", 0.8333, 0.8333, 0.5298], ["C", 0.6667, 1.0, 0.5298], ["C", 0.8333, 0.3333, 0.5298], ["C", 0.0, 0.6667, 0.5298], ["C", 0.0, 0.1667, 0.5298], ["Si", 0.1667, 0.5, 0.4884], ["Si", 0.3333, 0.8333, 0.4884], ["Si", 0.1667, 1.0, 0.4884], ["Si", 0.3333, 0.3333, 0.4884], ["Si", 0.5, 0.6667, 0.4884], ["Si", 0.5, 0.1667, 0.4884], ["Si", 0.6667, 0.5, 0.4884], ["Si", 0.8333, 0.8333, 0.4884], ["Si", 0.6667, 1.0, 0.4884], ["Si", 0.8333, 0.3333, 0.4884], ["Si", 0.0, 0.6667, 0.4884], ["Si", 0.0, 0.1667, 0.4884], ["C", 0.1667, 0.6667, 0.4747], ["C", 0.3333, 0.0, 0.4747], ["C", 0.1667, 0.1667, 0.4747], ["C", 0.3333, 0.5, 0.4747], ["C", 0.5, 0.8333, 0.4747], ["C", 0.5, 0.3333, 0.4747], ["C", 0.6667, 0.6667, 0.4747], ["C", 0.8333, 0.0, 0.4747], ["C", 0.6667, 0.1667, 0.4747], ["C", 0.8333, 0.5, 0.4747], ["C", 0.0, 0.8333, 0.4747], ["C", 0.0, 0.3333, 0.4747], ["Si", 0.1667, 0.6667, 0.4335], ["Si", 0.3333, 0.0, 0.4335], ["Si", 0.1667, 0.1667, 0.4335], ["Si", 0.3333, 0.5, 0.4335], ["Si", 0.5, 0.8333, 0.4335], ["Si", 0.5, 0.3333, 0.4335], ["Si", 0.6667, 0.6667, 0.4335], ["Si", 0.8333, 0.0, 0.4335], ["Si", 0.6667, 0.1667, 0.4335], ["Si", 0.8333, 0.5, 0.4335], ["Si", 0.0, 0.8333, 0.4335], ["Si", 0.0, 0.3333, 0.4335], ["C", 1.0, 0.5, 0.4198], ["C", 0.1667, 0.8333, 0.4198], ["C", 0.0, 0.0, 0.4198], ["C", 0.1667, 0.3333, 0.4198], ["C", 0.3333, 0.6667, 0.4198], ["C", 0.3333, 0.1667, 0.4198], ["C", 0.5, 0.5, 0.4198], ["C", 0.6667, 0.8333, 0.4198], ["C", 0.5, 1.0, 0.4198], ["C", 0.6667, 0.3333, 0.4198], ["C", 0.8333, 0.6667, 0.4198], ["C", 0.8333, 0.1667, 0.4198], ["Si", 1.0, 0.5, 0.3785], ["Si", 0.1667, 0.8333, 0.3785], ["Si", 0.0, 0.0, 0.3785], ["Si", 0.1667, 0.3333, 0.3785], ["Si", 0.3333, 0.6667, 0.3785], ["Si", 0.3333, 0.1667, 0.3785], ["Si", 0.5, 0.5, 0.3785], ["Si", 0.6667, 0.8333, 0.3785], ["Si", 0.5, 1.0, 0.3785], ["Si", 0.6667, 0.3333, 0.3785], ["Si", 0.8333, 0.6667, 0.3785], ["Si", 0.8333, 0.1667, 0.3785], ["C", 0.1667, 0.6667, 0.3647], ["C", 0.3333, 0.0, 0.3647], ["C", 0.1667, 0.1667, 0.3647], ["C", 0.3333, 0.5, 0.3647], ["C", 0.5, 0.8333, 0.3647], ["C", 0.5, 0.3333, 0.3647], ["C", 0.6667, 0.6667, 0.3647], ["C", 0.8333, 0.0, 0.3647], ["C", 0.6667, 0.1667, 0.3647], ["C", 0.8333, 0.5, 0.3647], ["C", 0.0, 0.8333, 0.3647], ["C", 0.0, 0.3333, 0.3647], ["H", 0.1667, 0.6667, 0.3413], ["H", 0.3333, 0.0, 0.3413], ["H", 0.1667, 0.1667, 0.3413], ["H", 0.3333, 0.5, 0.3413], ["H", 0.5, 0.8333, 0.3413], ["H", 0.5, 0.3333, 0.3413], ["H", 0.6667, 0.6667, 0.3413], ["H", 0.8333, 0.0, 0.3413], ["H", 0.6667, 0.1667, 0.3413], ["H", 0.8333, 0.5, 0.3413], ["H", 0.0, 0.8333, 0.3413], ["H", 0.0, 0.3333, 0.3413], ["Si", 0.9963, 0.4954, 0.9999], ["Si", 0.1674, 0.8346, 0.9976], ["Si", 0.9995, 0.0046, 0.9985], ["Si", 0.1688, 0.3332, 0.0018], ["Si", 0.3283, 0.6606, 0.9999], ["Si", 0.3328, 0.1665, 0.0027], ["Si", 0.5052, 0.5028, 0.0006], ["Si", 0.6619, 0.8397, 0.9996], ["Si", 0.5038, 0.0018, 0.0004], ["Si", 0.6618, 0.3255, 0.0015], ["Si", 0.8276, 0.666, 0.9993], ["Si", 0.8373, 0.1747, 0.0009], ["C", 0.1629, 0.6649, 0.0124], ["C", 0.3342, 0.9989, 0.0136], ["C", 0.165, 0.165, 0.0146], ["C", 0.3368, 0.5001, 0.014], ["C", 0.4939, 0.831, 0.0135], ["C", 0.5006, 0.3346, 0.0146], ["C", 0.6667, 0.6733, 0.0136], ["C", 0.8327, 0.0034, 0.0126], ["C", 0.6682, 0.1659, 0.0154], ["C", 0.8296, 0.4984, 0.0127], ["C", 0.9987, 0.8343, 0.0112], ["C", 0.0031, 0.3357, 0.015], ["Si", 0.1659, 0.6665, 0.0544], ["Si", 0.3333, 0.999, 0.0549], ["Si", 0.1658, 0.1659, 0.0554], ["Si", 0.3343, 0.5003, 0.0552], ["Si", 0.4986, 0.8328, 0.0549], ["Si", 0.5003, 0.3338, 0.0556], ["Si", 0.6668, 0.6684, 0.0549], ["Si", 0.8333, 0.0005, 0.0546], ["Si", 0.667, 0.1664, 0.0558], ["Si", 0.8328, 0.4998, 0.0547], ["Si", 0.9998, 0.8336, 0.0539], ["Si", 0.0004, 0.3338, 0.0556], ["C", 0.1667, 0.5, 0.0686], ["C", 0.3333, 0.8333, 0.0686], ["C", 0.1667, 1.0, 0.0686], ["C", 0.3333, 0.3333, 0.0686], ["C", 0.5, 0.6667, 0.0686], ["C", 0.5, 0.1667, 0.0686], ["C", 0.6667, 0.5, 0.0686], ["C", 0.8333, 0.8333, 0.0686], ["C", 0.6667, 1.0, 0.0686], ["C", 0.8333, 0.3333, 0.0686], ["C", 0.0, 0.6667, 0.0686], ["C", 0.0, 0.1667, 0.0686], ["Si", 0.1667, 0.5, 0.11], ["Si", 0.3333, 0.8333, 0.11], ["Si", 0.1667, 1.0, 0.11], ["Si", 0.3333, 0.3333, 0.11], ["Si", 0.5, 0.6667, 0.11], ["Si", 0.5, 0.1667, 0.11], ["Si", 0.6667, 0.5, 0.11], ["Si", 0.8333, 0.8333, 0.11], ["Si", 0.6667, 1.0, 0.11], ["Si", 0.8333, 0.3333, 0.11], ["Si", 0.0, 0.6667, 0.11], ["Si", 0.0, 0.1667, 0.11], ["C", 0.1667, 0.6667, 0.1237], ["C", 0.3333, 0.0, 0.1237], ["C", 0.1667, 0.1667, 0.1237], ["C", 0.3333, 0.5, 0.1237], ["C", 0.5, 0.8333, 0.1237], ["C", 0.5, 0.3333, 0.1237], ["C", 0.6667, 0.6667, 0.1237], ["C", 0.8333, 0.0, 0.1237], ["C", 0.6667, 0.1667, 0.1237], ["C", 0.8333, 0.5, 0.1237], ["C", 0.0, 0.8333, 0.1237], ["C", 0.0, 0.3333, 0.1237], ["Si", 0.1667, 0.6667, 0.165], ["Si", 0.3333, 0.0, 0.165], ["Si", 0.1667, 0.1667, 0.165], ["Si", 0.3333, 0.5, 0.165], ["Si", 0.5, 0.8333, 0.165], ["Si", 0.5, 0.3333, 0.165], ["Si", 0.6667, 0.6667, 0.165], ["Si", 0.8333, 0.0, 0.165], ["Si", 0.6667, 0.1667, 0.165], ["Si", 0.8333, 0.5, 0.165], ["Si", 0.0, 0.8333, 0.165], ["Si", 0.0, 0.3333, 0.165], ["C", 1.0, 0.5, 0.1786], ["C", 0.1667, 0.8333, 0.1786], ["C", 0.0, 0.0, 0.1786], ["C", 0.1667, 0.3333, 0.1786], ["C", 0.3333, 0.6667, 0.1786], ["C", 0.3333, 0.1667, 0.1786], ["C", 0.5, 0.5, 0.1786], ["C", 0.6667, 0.8333, 0.1786], ["C", 0.5, 1.0, 0.1786], ["C", 0.6667, 0.3333, 0.1786], ["C", 0.8333, 0.6667, 0.1786], ["C", 0.8333, 0.1667, 0.1786], ["Si", 1.0, 0.5, 0.2199], ["Si", 0.1667, 0.8333, 0.2199], ["Si", 0.0, 0.0, 0.2199], ["Si", 0.1667, 0.3333, 0.2199], ["Si", 0.3333, 0.6667, 0.2199], ["Si", 0.3333, 0.1667, 0.2199], ["Si", 0.5, 0.5, 0.2199], ["Si", 0.6667, 0.8333, 0.2199], ["Si", 0.5, 1.0, 0.2199], ["Si", 0.6667, 0.3333, 0.2199], ["Si", 0.8333, 0.6667, 0.2199], ["Si", 0.8333, 0.1667, 0.2199], ["C", 0.1667, 0.6667, 0.2337], ["C", 0.3333, 0.0, 0.2337], ["C", 0.1667, 0.1667, 0.2337], ["C", 0.3333, 0.5, 0.2337], ["C", 0.5, 0.8333, 0.2337], ["C", 0.5, 0.3333, 0.2337], ["C", 0.6667, 0.6667, 0.2337], ["C", 0.8333, 0.0, 0.2337], ["C", 0.6667, 0.1667, 0.2337], ["C", 0.8333, 0.5, 0.2337], ["C", 0.0, 0.8333, 0.2337], ["C", 0.0, 0.3333, 0.2337], ["H", 0.1667, 0.6667, 0.2571], ["H", 0.3333, 0.0, 0.2571], ["H", 0.1667, 0.1667, 0.2571], ["H", 0.3333, 0.5, 0.2571], ["H", 0.5, 0.8333, 0.2571], ["H", 0.5, 0.3333, 0.2571], ["H", 0.6667, 0.6667, 0.2571], ["H", 0.8333, 0.0, 0.2571], ["H", 0.6667, 0.1667, 0.2571], ["H", 0.8333, 0.5, 0.2571], ["H", 0.0, 0.8333, 0.2571], ["H", 0.0, 0.3333, 0.2571], ["O", 0.025, 0.6625, 0.8651], ["B", 0.8521, 0.759, 0.7955], ["O", 0.2926, 0.6063, 0.8764], ["O", 0.3372, 0.166, 0.9676], ["B", 0.4128, 0.9536, 0.8618], ["O", 0.6713, 0.7584, 0.8998], ["B", 0.1666, 0.3279, 0.9375], ["N", 0.093, 0.9161, 0.6978], ["N", 0.4131, 0.2406, 0.8786], ["B", 0.2373, 0.3079, 0.6992], ["N", 0.2561, 0.7146, 0.9197], ["B", 0.3541, 0.3055, 0.8979], ["O", 0.3602, 0.1677, 0.6338], ["O", 0.3424, 0.9688, 0.7862], ["O", 0.1401, 0.2285, 0.7649], ["N", 0.8347, 0.7303, 0.7138], ["B", 0.5238, 0.1771, 0.704], ["N", 0.2803, 0.8244, 0.8685], ["O", 0.6604, 0.5519, 0.9204], ["B", 0.3057, 0.4062, 0.6487], ["O", 0.825, 0.45, 0.8832], ["B", 0.2663, 0.6001, 0.9367], ["B", 0.1406, 0.7929, 0.8576], ["O", 0.4393, 0.4697, 0.6334], ["O", 0.8151, 0.6681, 0.8794], ["B", 0.2771, 0.4868, 0.8916], ["B", 0.0865, 0.6918, 0.6477], ["B", 0.3736, 0.7003, 0.7412], ["O", 0.1597, 0.8215, 0.6326], ["B", 0.6022, 0.9461, 0.9482], ["N", 0.4823, 0.1779, 0.926], ["O", 0.0011, 0.379, 0.67], ["B", 0.6309, 0.5592, 0.7793], ["B", 0.8584, 0.3452, 0.8918], ["O", 0.3265, 0.2839, 0.9266], ["B", 0.2184, 0.7883, 0.9397], ["O", 0.098, 0.0864, 0.8336], ["B", 0.7896, 0.7959, 0.6454], ["O", 0.6932, 0.0057, 0.8684], ["O", 0.9237, 0.8522, 0.8168], ["O", 0.4572, 0.9813, 0.8313], ["B", 0.1708, 0.0511, 0.7149], ["O", 0.6781, 0.595, 0.751], ["O", 0.715, 0.1822, 0.8318], ["O", 0.4889, 0.9559, 0.634], ["O", 0.2427, 0.1808, 0.7009], ["B", 0.8401, 0.1309, 0.7132], ["N", 0.6204, 0.7321, 0.6931], ["O", 0.3826, 0.6411, 0.7156], ["B", 0.9706, 0.0326, 0.6586], ["B", 0.4725, 0.1616, 0.8944], ["B", 0.3692, 0.8937, 0.8063], ["O", 0.0156, 0.5625, 0.633], ["B", 0.7017, 0.425, 0.6964], ["B", 0.7337, 0.895, 0.9111], ["O", 0.8186, 0.2384, 0.7045], ["B", 0.4019, 0.1162, 0.7901], ["B", 0.4882, 0.2098, 0.6486], ["B", 0.8975, 0.3346, 0.95], ["O", 0.7946, 0.6468, 0.9637], ["B", 0.4045, 0.3326, 0.7989], ["O", 0.718, 0.6415, 0.8016], ["B", 0.0275, 0.1661, 0.8336], ["O", 0.0046, 0.1557, 0.672], ["N", 0.5104, 0.0601, 0.8821], ["N", 0.3207, 0.391, 0.8795], ["O", 0.9786, 0.4668, 0.9641], ["B", 0.2746, 0.7131, 0.8886], ["O", 0.4581, 0.8108, 0.676], ["O", 0.4361, 0.8485, 0.744], ["O", 0.6215, 0.2998, 0.6354], ["O", 0.6456, 0.8606, 0.964], ["O", 0.6449, 0.5134, 0.6895], ["O", 0.4779, 0.0686, 0.7242], ["B", 0.5845, 0.1317, 0.8231], ["O", 0.1112, 0.3144, 0.8297], ["O", 0.4775, 0.1522, 0.6757], ["O", 0.9069, 0.7821, 0.7671], ["O", 0.1408, 0.8958, 0.8399], ["O", 0.8754, 0.9623, 0.9187], ["O", 0.3106, 0.6095, 0.7643], ["O", 0.8291, 0.4479, 0.6852], ["B", 0.3103, 0.631, 0.7935], ["O", 0.9315, 0.1436, 0.7357], ["B", 0.3744, 0.3271, 0.8575], ["N", 0.5381, 0.0227, 0.9626], ["O", 0.6951, 0.8313, 0.6328], ["B", 0.6152, 0.0131, 0.8911], ["O", 0.6394, 0.2902, 0.9659], ["O", 0.3173, 0.6394, 0.9644], ["O", 0.2672, 0.8427, 0.7113], ["N", 0.637, 0.9568, 0.9178], ["O", 0.1588, 0.3366, 0.719], ["O", 0.3523, 0.6942, 0.6321], ["O", 0.741, 0.9917, 0.7042], ["B", 0.3936, 0.923, 0.7258], ["B", 0.0496, 0.9437, 0.8304], ["B", 0.8863, 0.5912, 0.8764], ["O", 0.5318, 0.5077, 0.9649], ["O", 0.6155, 0.3117, 0.7142], ["B", 0.8156, 0.7058, 0.7448], ["O", 0.3282, 0.7556, 0.8063], ["O", 0.8723, 0.2568, 0.8733], ["O", 0.8681, 0.3294, 0.9215], ["O", 0.8825, 0.1953, 0.6336], ["B", 0.559, 0.1599, 0.9508], ["N", 0.23, 0.4679, 0.9218], ["O", 0.828, 0.7018, 0.6345], ["B", 0.2527, 0.3978, 0.8236], ["O", 0.8856, 0.1013, 0.8366], ["O", 0.8493, 0.2046, 0.9651], ["N", 0.3298, 0.1919, 0.7837], ["B", 0.9382, 0.8428, 0.6961], ["B", 0.0744, 0.2397, 0.7399], ["B", 0.6617, 0.5695, 0.95], ["N", 0.1646, 0.3459, 0.6352], ["B", 0.7188, 0.6603, 0.8999], ["B", 0.2122, 0.1526, 0.7644], ["B", 0.8873, 0.3565, 0.6862], ["B", 0.4342, 0.8217, 0.6472], ["B", 0.1533, 0.8219, 0.695], ["O", 0.3187, 0.4054, 0.6784], ["O", 0.0109, 0.01, 0.6322], ["O", 0.0903, 0.7015, 0.6773], ["B", 0.9785, 0.0666, 0.9362], ["O", 0.173, 0.0416, 0.7444], ["O", 0.4986, 0.4436, 0.7822], ["O", 0.5353, 0.194, 0.8037], ["O", 0.0022, 0.0254, 0.9632], ["N", 0.8633, 0.8887, 0.6729], ["B", 0.4784, 0.7196, 0.6941], ["N", 0.3628, 0.3512, 0.8277], ["O", 0.3005, 0.5301, 0.812], ["O", 0.1738, 0.3358, 0.967], ["B", 0.7375, 0.8799, 0.691], ["B", 0.3837, 0.2111, 0.9406], ["B", 0.0158, 0.2767, 0.6525], ["O", 0.0616, 0.2014, 0.9243], ["B", 0.7943, 0.1386, 0.8528], ["B", 0.6868, 0.6456, 0.6996], ["N", 0.1752, 0.8357, 0.9608]]}, "structure_after_r2scan": {"lattice_angstrom": [[9.228, 5.328, 0.0], [-9.228, 5.328, 0.0], [0.0, 0.0, 45.795]], "sites_fractional": [["Si", 0.0032, 0.5099, 0.5985], ["Si", 0.1656, 0.8317, 0.5974], ["Si", 0.0044, 0.004, 0.5968], ["Si", 0.1643, 0.3372, 0.5983], ["Si", 0.3352, 0.6695, 0.5964], ["Si", 0.3364, 0.1664, 0.5982], ["Si", 0.4859, 0.493, 0.5987], ["Si", 0.6713, 0.8332, 0.5967], ["Si", 0.4994, 0.9917, 0.5985], ["Si", 0.6579, 0.327, 0.5999], ["Si", 0.8288, 0.668, 0.5983], ["Si", 0.8426, 0.1738, 0.5994], ["C", 0.1689, 0.6693, 0.5832], ["C", 0.3342, 0.9983, 0.5851], ["C", 0.1704, 0.1698, 0.5848], ["C", 0.3294, 0.5013, 0.5835], ["C", 0.5048, 0.8327, 0.5835], ["C", 0.4986, 0.3338, 0.5844], ["C", 0.6602, 0.6609, 0.585], ["C", 0.8363, 0.0032, 0.5845], ["C", 0.6672, 0.1642, 0.5868], ["C", 0.8281, 0.4982, 0.5869], ["C", 0.9985, 0.8329, 0.5845], ["C", 0.0008, 0.3408, 0.5844], ["Si", 0.1671, 0.6666, 0.5428], ["Si", 0.3335, 0.9995, 0.5436], ["Si", 0.1679, 0.1675, 0.5435], ["Si", 0.3324, 0.5001, 0.543], ["Si", 0.5012, 0.8333, 0.5428], ["Si", 0.4999, 0.3337, 0.5435], ["Si", 0.6647, 0.6647, 0.5435], ["Si", 0.8338, 0.0009, 0.5433], ["Si", 0.6669, 0.166, 0.5443], ["Si", 0.8316, 0.4991, 0.5442], ["Si", 0.9996, 0.833, 0.5433], ["Si", 0.0004, 0.3352, 0.5435], ["C", 0.1667, 0.5, 0.5298], ["C", 0.3333, 0.8333, 0.5298], ["C", 0.1667, 1.0, 0.5298], ["C", 0.3333, 0.3333, 0.5298], ["C", 0.5, 0.6667, 0.5298], ["C", 0.5, 0.1667, 0.5298], ["C", 0.6667, 0.5, 0.5298], ["C", 0.8333, 0.8333, 0.5298], ["C", 0.6667, 1.0, 0.5298], ["C", 0.8333, 0.3333, 0.5298], ["C", 0.0, 0.6667, 0.5298], ["C", 0.0, 0.1667, 0.5298], ["Si", 0.1667, 0.5, 0.4884], ["Si", 0.3333, 0.8333, 0.4884], ["Si", 0.1667, 1.0, 0.4884], ["Si", 0.3333, 0.3333, 0.4884], ["Si", 0.5, 0.6667, 0.4884], ["Si", 0.5, 0.1667, 0.4884], ["Si", 0.6667, 0.5, 0.4884], ["Si", 0.8333, 0.8333, 0.4884], ["Si", 0.6667, 1.0, 0.4884], ["Si", 0.8333, 0.3333, 0.4884], ["Si", 0.0, 0.6667, 0.4884], ["Si", 0.0, 0.1667, 0.4884], ["C", 0.1667, 0.6667, 0.4747], ["C", 0.3333, 0.0, 0.4747], ["C", 0.1667, 0.1667, 0.4747], ["C", 0.3333, 0.5, 0.4747], ["C", 0.5, 0.8333, 0.4747], ["C", 0.5, 0.3333, 0.4747], ["C", 0.6667, 0.6667, 0.4747], ["C", 0.8333, 0.0, 0.4747], ["C", 0.6667, 0.1667, 0.4747], ["C", 0.8333, 0.5, 0.4747], ["C", 0.0, 0.8333, 0.4747], ["C", 0.0, 0.3333, 0.4747], ["Si", 0.1667, 0.6667, 0.4335], ["Si", 0.3333, 0.0, 0.4335], ["Si", 0.1667, 0.1667, 0.4335], ["Si", 0.3333, 0.5, 0.4335], ["Si", 0.5, 0.8333, 0.4335], ["Si", 0.5, 0.3333, 0.4335], ["Si", 0.6667, 0.6667, 0.4335], ["Si", 0.8333, 0.0, 0.4335], ["Si", 0.6667, 0.1667, 0.4335], ["Si", 0.8333, 0.5, 0.4335], ["Si", 0.0, 0.8333, 0.4335], ["Si", 0.0, 0.3333, 0.4335], ["C", 1.0, 0.5, 0.4198], ["C", 0.1667, 0.8333, 0.4198], ["C", 0.0, 0.0, 0.4198], ["C", 0.1667, 0.3333, 0.4198], ["C", 0.3333, 0.6667, 0.4198], ["C", 0.3333, 0.1667, 0.4198], ["C", 0.5, 0.5, 0.4198], ["C", 0.6667, 0.8333, 0.4198], ["C", 0.5, 1.0, 0.4198], ["C", 0.6667, 0.3333, 0.4198], ["C", 0.8333, 0.6667, 0.4198], ["C", 0.8333, 0.1667, 0.4198], ["Si", 1.0, 0.5, 0.3785], ["Si", 0.1667, 0.8333, 0.3785], ["Si", 0.0, 0.0, 0.3785], ["Si", 0.1667, 0.3333, 0.3785], ["Si", 0.3333, 0.6667, 0.3785], ["Si", 0.3333, 0.1667, 0.3785], ["Si", 0.5, 0.5, 0.3785], ["Si", 0.6667, 0.8333, 0.3785], ["Si", 0.5, 1.0, 0.3785], ["Si", 0.6667, 0.3333, 0.3785], ["Si", 0.8333, 0.6667, 0.3785], ["Si", 0.8333, 0.1667, 0.3785], ["C", 0.1667, 0.6667, 0.3647], ["C", 0.3333, 0.0, 0.3647], ["C", 0.1667, 0.1667, 0.3647], ["C", 0.3333, 0.5, 0.3647], ["C", 0.5, 0.8333, 0.3647], ["C", 0.5, 0.3333, 0.3647], ["C", 0.6667, 0.6667, 0.3647], ["C", 0.8333, 0.0, 0.3647], ["C", 0.6667, 0.1667, 0.3647], ["C", 0.8333, 0.5, 0.3647], ["C", 0.0, 0.8333, 0.3647], ["C", 0.0, 0.3333, 0.3647], ["H", 0.1667, 0.6667, 0.3413], ["H", 0.3333, 0.0, 0.3413], ["H", 0.1667, 0.1667, 0.3413], ["H", 0.3333, 0.5, 0.3413], ["H", 0.5, 0.8333, 0.3413], ["H", 0.5, 0.3333, 0.3413], ["H", 0.6667, 0.6667, 0.3413], ["H", 0.8333, 0.0, 0.3413], ["H", 0.6667, 0.1667, 0.3413], ["H", 0.8333, 0.5, 0.3413], ["H", 0.0, 0.8333, 0.3413], ["H", 0.0, 0.3333, 0.3413], ["Si", 0.9967, 0.4942, 0.9999], ["Si", 0.168, 0.8331, 0.9976], ["Si", 0.9997, 0.0034, 0.9987], ["Si", 0.1693, 0.3322, 0.0018], ["Si", 0.3286, 0.6594, 0.9998], ["Si", 0.3328, 0.1653, 0.0026], ["Si", 0.5052, 0.5012, 0.0007], ["Si", 0.6622, 0.8375, 0.9999], ["Si", 0.5043, 0.0007, 0.0005], ["Si", 0.662, 0.3242, 0.0015], ["Si", 0.828, 0.6648, 0.9994], ["Si", 0.8375, 0.1731, 0.0011], ["C", 0.1634, 0.6636, 0.0125], ["C", 0.3343, 0.9981, 0.0136], ["C", 0.1654, 0.1641, 0.0146], ["C", 0.3369, 0.4991, 0.014], ["C", 0.4939, 0.8294, 0.0136], ["C", 0.5005, 0.3332, 0.0147], ["C", 0.667, 0.6718, 0.0138], ["C", 0.8328, 0.0019, 0.0128], ["C", 0.6687, 0.165, 0.0156], ["C", 0.8301, 0.4974, 0.0127], ["C", 0.9991, 0.8333, 0.0112], ["C", 0.0037, 0.3346, 0.0151], ["Si", 0.1659, 0.6661, 0.0543], ["Si", 0.3334, 0.9988, 0.0548], ["Si", 0.1659, 0.1657, 0.0553], ["Si", 0.3344, 0.5001, 0.0551], ["Si", 0.4984, 0.8324, 0.0549], ["Si", 0.5002, 0.3335, 0.0554], ["Si", 0.6667, 0.6681, 0.0549], ["Si", 0.8333, 0.0003, 0.0546], ["Si", 0.667, 0.1663, 0.0557], ["Si", 0.8327, 0.4994, 0.0546], ["Si", 0.9999, 0.8334, 0.0538], ["Si", 0.0006, 0.3336, 0.0555], ["C", 0.1667, 0.5, 0.0686], ["C", 0.3333, 0.8333, 0.0686], ["C", 0.1667, 1.0, 0.0686], ["C", 0.3333, 0.3333, 0.0686], ["C", 0.5, 0.6667, 0.0686], ["C", 0.5, 0.1667, 0.0686], ["C", 0.6667, 0.5, 0.0686], ["C", 0.8333, 0.8333, 0.0686], ["C", 0.6667, 1.0, 0.0686], ["C", 0.8333, 0.3333, 0.0686], ["C", 0.0, 0.6667, 0.0686], ["C", 0.0, 0.1667, 0.0686], ["Si", 0.1667, 0.5, 0.11], ["Si", 0.3333, 0.8333, 0.11], ["Si", 0.1667, 1.0, 0.11], ["Si", 0.3333, 0.3333, 0.11], ["Si", 0.5, 0.6667, 0.11], ["Si", 0.5, 0.1667, 0.11], ["Si", 0.6667, 0.5, 0.11], ["Si", 0.8333, 0.8333, 0.11], ["Si", 0.6667, 1.0, 0.11], ["Si", 0.8333, 0.3333, 0.11], ["Si", 0.0, 0.6667, 0.11], ["Si", 0.0, 0.1667, 0.11], ["C", 0.1667, 0.6667, 0.1237], ["C", 0.3333, 0.0, 0.1237], ["C", 0.1667, 0.1667, 0.1237], ["C", 0.3333, 0.5, 0.1237], ["C", 0.5, 0.8333, 0.1237], ["C", 0.5, 0.3333, 0.1237], ["C", 0.6667, 0.6667, 0.1237], ["C", 0.8333, 0.0, 0.1237], ["C", 0.6667, 0.1667, 0.1237], ["C", 0.8333, 0.5, 0.1237], ["C", 0.0, 0.8333, 0.1237], ["C", 0.0, 0.3333, 0.1237], ["Si", 0.1667, 0.6667, 0.165], ["Si", 0.3333, 0.0, 0.165], ["Si", 0.1667, 0.1667, 0.165], ["Si", 0.3333, 0.5, 0.165], ["Si", 0.5, 0.8333, 0.165], ["Si", 0.5, 0.3333, 0.165], ["Si", 0.6667, 0.6667, 0.165], ["Si", 0.8333, 0.0, 0.165], ["Si", 0.6667, 0.1667, 0.165], ["Si", 0.8333, 0.5, 0.165], ["Si", 0.0, 0.8333, 0.165], ["Si", 0.0, 0.3333, 0.165], ["C", 1.0, 0.5, 0.1786], ["C", 0.1667, 0.8333, 0.1786], ["C", 0.0, 0.0, 0.1786], ["C", 0.1667, 0.3333, 0.1786], ["C", 0.3333, 0.6667, 0.1786], ["C", 0.3333, 0.1667, 0.1786], ["C", 0.5, 0.5, 0.1786], ["C", 0.6667, 0.8333, 0.1786], ["C", 0.5, 1.0, 0.1786], ["C", 0.6667, 0.3333, 0.1786], ["C", 0.8333, 0.6667, 0.1786], ["C", 0.8333, 0.1667, 0.1786], ["Si", 1.0, 0.5, 0.2199], ["Si", 0.1667, 0.8333, 0.2199], ["Si", 0.0, 0.0, 0.2199], ["Si", 0.1667, 0.3333, 0.2199], ["Si", 0.3333, 0.6667, 0.2199], ["Si", 0.3333, 0.1667, 0.2199], ["Si", 0.5, 0.5, 0.2199], ["Si", 0.6667, 0.8333, 0.2199], ["Si", 0.5, 1.0, 0.2199], ["Si", 0.6667, 0.3333, 0.2199], ["Si", 0.8333, 0.6667, 0.2199], ["Si", 0.8333, 0.1667, 0.2199], ["C", 0.1667, 0.6667, 0.2337], ["C", 0.3333, 0.0, 0.2337], ["C", 0.1667, 0.1667, 0.2337], ["C", 0.3333, 0.5, 0.2337], ["C", 0.5, 0.8333, 0.2337], ["C", 0.5, 0.3333, 0.2337], ["C", 0.6667, 0.6667, 0.2337], ["C", 0.8333, 0.0, 0.2337], ["C", 0.6667, 0.1667, 0.2337], ["C", 0.8333, 0.5, 0.2337], ["C", 0.0, 0.8333, 0.2337], ["C", 0.0, 0.3333, 0.2337], ["H", 0.1667, 0.6667, 0.2571], ["H", 0.3333, 0.0, 0.2571], ["H", 0.1667, 0.1667, 0.2571], ["H", 0.3333, 0.5, 0.2571], ["H", 0.5, 0.8333, 0.2571], ["H", 0.5, 0.3333, 0.2571], ["H", 0.6667, 0.6667, 0.2571], ["H", 0.8333, 0.0, 0.2571], ["H", 0.6667, 0.1667, 0.2571], ["H", 0.8333, 0.5, 0.2571], ["H", 0.0, 0.8333, 0.2571], ["H", 0.0, 0.3333, 0.2571], ["O", 0.0293, 0.6581, 0.8656], ["B", 0.8504, 0.7401, 0.7941], ["O", 0.2985, 0.6034, 0.8765], ["O", 0.3369, 0.163, 0.9676], ["B", 0.4173, 0.949, 0.8617], ["O", 0.6758, 0.7577, 0.8993], ["B", 0.1702, 0.3259, 0.9375], ["N", 0.09, 0.8985, 0.6987], ["N", 0.4084, 0.2311, 0.8788], ["B", 0.2373, 0.2934, 0.6991], ["N", 0.2567, 0.7106, 0.9194], ["B", 0.3498, 0.2973, 0.8977], ["O", 0.3592, 0.1654, 0.6339], ["O", 0.3545, 0.9571, 0.7861], ["O", 0.1417, 0.2135, 0.7655], ["N", 0.8307, 0.7166, 0.7126], ["B", 0.5212, 0.166, 0.7036], ["N", 0.2845, 0.8195, 0.8678], ["O", 0.6632, 0.5523, 0.9206], ["B", 0.305, 0.3996, 0.6489], ["O", 0.8283, 0.4466, 0.8836], ["B", 0.2681, 0.5976, 0.9366], ["B", 0.1449, 0.7856, 0.8567], ["O", 0.4387, 0.4668, 0.6335], ["O", 0.8199, 0.6655, 0.8796], ["B", 0.2777, 0.4811, 0.8914], ["B", 0.0881, 0.6841, 0.6479], ["B", 0.3864, 0.6917, 0.7405], ["O", 0.1576, 0.8148, 0.6331], ["B", 0.6019, 0.9414, 0.9487], ["N", 0.4831, 0.1754, 0.9263], ["O", 0.9999, 0.3727, 0.6708], ["B", 0.6256, 0.5446, 0.778], ["B", 0.8631, 0.3423, 0.8919], ["O", 0.3273, 0.2813, 0.9267], ["B", 0.219, 0.786, 0.9392], ["O", 0.0936, 0.0709, 0.8313], ["B", 0.7896, 0.7924, 0.6453], ["O", 0.6977, 0.0058, 0.8696], ["O", 0.924, 0.8315, 0.8156], ["O", 0.4692, 0.977, 0.8316], ["B", 0.1709, 0.0362, 0.7148], ["O", 0.6694, 0.5868, 0.7497], ["O", 0.7224, 0.1818, 0.8324], ["O", 0.4891, 0.9545, 0.6341], ["O", 0.238, 0.1638, 0.7001], ["B", 0.8426, 0.1222, 0.7135], ["N", 0.6214, 0.7248, 0.6915], ["O", 0.3859, 0.6319, 0.7143], ["B", 0.9715, 0.0279, 0.6588], ["B", 0.4698, 0.1542, 0.8949], ["B", 0.3896, 0.8881, 0.8062], ["O", 0.0155, 0.5554, 0.6331], ["B", 0.6964, 0.4135, 0.6966], ["B", 0.7353, 0.8928, 0.9112], ["O", 0.8206, 0.2314, 0.7058], ["B", 0.4071, 0.1037, 0.7902], ["B", 0.4874, 0.2053, 0.6484], ["B", 0.8992, 0.3319, 0.9502], ["O", 0.7956, 0.646, 0.9639], ["B", 0.4035, 0.3178, 0.7989], ["O", 0.7164, 0.6221, 0.8004], ["B", 0.0258, 0.1528, 0.8328], ["O", 0.0032, 0.1505, 0.6721], ["N", 0.509, 0.0537, 0.8827], ["N", 0.3142, 0.3799, 0.8791], ["O", 0.9791, 0.4645, 0.9642], ["B", 0.278, 0.7092, 0.8884], ["O", 0.4594, 0.8074, 0.6758], ["O", 0.4475, 0.8397, 0.7429], ["O", 0.6205, 0.2961, 0.6354], ["O", 0.6455, 0.8558, 0.9644], ["O", 0.6385, 0.5003, 0.6892], ["O", 0.4753, 0.0548, 0.723], ["B", 0.5919, 0.1278, 0.8233], ["O", 0.1096, 0.3007, 0.8294], ["O", 0.4777, 0.1455, 0.6752], ["O", 0.9039, 0.7647, 0.7657], ["O", 0.1444, 0.8861, 0.8383], ["O", 0.8767, 0.9603, 0.919], ["O", 0.3341, 0.6028, 0.7641], ["O", 0.826, 0.4384, 0.6863], ["B", 0.33, 0.6252, 0.7932], ["O", 0.935, 0.1318, 0.7355], ["B", 0.3682, 0.3145, 0.8573], ["N", 0.5393, 0.0197, 0.9628], ["O", 0.6969, 0.831, 0.6329], ["B", 0.6165, 0.01, 0.8918], ["O", 0.6395, 0.287, 0.966], ["O", 0.3173, 0.6367, 0.9644], ["O", 0.2619, 0.8247, 0.714], ["N", 0.6376, 0.9523, 0.9184], ["O", 0.1638, 0.3239, 0.7196], ["O", 0.3517, 0.6925, 0.6322], ["O", 0.7425, 0.9839, 0.7042], ["B", 0.3949, 0.9092, 0.7258], ["B", 0.0497, 0.929, 0.8285], ["B", 0.89, 0.5876, 0.8765], ["O", 0.5331, 0.506, 0.965], ["O", 0.6105, 0.2999, 0.7145], ["B", 0.8102, 0.6917, 0.7435], ["O", 0.3679, 0.7559, 0.806], ["O", 0.8805, 0.2562, 0.8733], ["O", 0.8698, 0.325, 0.9216], ["O", 0.8825, 0.1935, 0.6337], ["B", 0.5598, 0.1564, 0.9509], ["N", 0.2335, 0.4653, 0.9218], ["O", 0.8259, 0.6967, 0.6346], ["B", 0.2509, 0.3858, 0.8231], ["O", 0.8851, 0.0905, 0.8374], ["O", 0.8505, 0.2025, 0.9654], ["N", 0.3306, 0.1751, 0.7843], ["B", 0.9368, 0.8296, 0.6955], ["B", 0.0779, 0.226, 0.7403], ["B", 0.6632, 0.5687, 0.9501], ["N", 0.1641, 0.3435, 0.6356], ["B", 0.7224, 0.6591, 0.8998], ["B", 0.2147, 0.1383, 0.7647], ["B", 0.8856, 0.348, 0.6872], ["B", 0.4348, 0.8201, 0.6471], ["B", 0.1521, 0.8059, 0.6963], ["O", 0.3185, 0.3908, 0.6783], ["O", 0.0127, 0.007, 0.6324], ["O", 0.096, 0.6903, 0.6775], ["B", 0.9798, 0.0643, 0.9365], ["O", 0.1772, 0.0299, 0.7443], ["O", 0.494, 0.4281, 0.7814], ["O", 0.54, 0.1869, 0.8037], ["O", 0.0023, 0.0222, 0.9635], ["N", 0.8656, 0.8836, 0.6729], ["B", 0.48, 0.7129, 0.6928], ["N", 0.361, 0.34, 0.8274], ["O", 0.2917, 0.5165, 0.8117], ["O", 0.1758, 0.3338, 0.9671], ["B", 0.739, 0.8731, 0.6906], ["B", 0.3857, 0.2097, 0.9407], ["B", 0.0153, 0.2728, 0.6527], ["O", 0.0633, 0.1991, 0.9247], ["B", 0.7995, 0.1353, 0.8536], ["B", 0.6834, 0.6348, 0.6983], ["N", 0.1774, 0.8311, 0.9609]]}, "definitions": "The barrier for holes is the channel's valence edge less the insulator's, and that for electrons is the insulator's conduction edge less the channel's. By our own rule, the glass's valence edge passes over one filled level for every 20 anions, which in oxides usually puts it 0.2 to 0.7 eV under the highest, and with nitrogen can put it further. Its conduction edge passes over up to as many empty levels that are spread over fewer than ten atoms.", "run_times": ["r²SCAN and HSE06 on the channel's crystal (8 atoms): 8 s on 16 vCPUs (Intel Xeon).", "melt, quench and vibrations of the glass with PET-MAD, 6 runs (137 atoms): 1,628 to 3,449 s each on 4 vCPUs (AMD EPYC, Intel Xeon).", "r²SCAN relaxation of the glass in the DFT code, 6 runs (137 atoms): 357 to 791 s each on 16 vCPUs (AMD EPYC, Intel Xeon).", "levels of the glass in the DFT code, once with HSE06 and twice with dielectric-dependent PBE0, 6 runs (137 atoms): 206 to 301 s each on 16 vCPUs (AMD EPYC).", "melt and quench of the insulator on the channel with PET-MAD, 10 runs (309 atoms): 656 to 1,966 s each on 16 vCPUs (AMD EPYC, Intel Xeon).", "r²SCAN relaxation of the stack in the DFT code, 10 runs (405 atoms): 210 to 506 s each on 16 vCPUs (Intel Xeon)."]}